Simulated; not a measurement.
{"formula": "BiGaTeO6", "space_group": "P312", "property": "surface energy and band edges", "of": {"face": "(1 0 -1 1)", "terminations": ["half a plane of O, with O at 1.04 Å and O at 1.20 Å beneath it as cut", "half a plane of O, with O at 0.23 Å and Te at 0.60 Å beneath it as cut"]}, "method": {"name": "r²SCAN on a slab", "program": "dft"}, "notes": ["The cut leaves half of one plane on each side, and a face that ends in a whole plane can have very different values.", "The cut breaks 4.3 Bi–O (2.39 Å), 4.3 Ga–O (1.98 Å) and 4.3 Te–O (1.93 Å) bonds per nm², for the two new faces together.", "The slab's two sides differ, so its energy and stress are their means, and any pair of numbers is in the order of the terminations.", "The slab is bare and stoichiometric. A learned potential (PET-OMat) chose its cut.", "The values leave out spin–orbit coupling.", "The remaining notes are on the crystal's structure and ground state.", "With spin–orbit coupling a gap in r²SCAN is usually too narrow, so it needn't be nearer the real one than the gap without."], "caution": "Some of these results are doubtful; see the notes after them.", "values": {"mean_surface_energy_J_per_m2": null, "ionisation_energy_eV": null, "electron_affinity_eV": null}, "structure": {"cell": {"a": 5.163, "c": 5.01}, "sites": [["Bi", "1a", 0, 0, 0], ["Ga", "1d", "1/3", "2/3", 0.5], ["Te", "1f", "2/3", "1/3", 0.5], ["O", "6l", 0.3741, 0.0073, 0.2854]], "relaxed_in": "r²SCAN", "starting_structure": "a calculated one from the Open Quantum Materials Database", "slab": {"atoms": 108, "thickness_A": 20.0, "surface_cell": {"a": 5.16, "b": 13.43, "gamma": 90.0}}}, "ground_state": {"method": "r²SCAN", "program": "dft", "energy_above_hull_meV_per_atom": 0, "magnetic_order": "none"}, "notes_on_the_results": {"notes": ["As cut, the slab has an electric field inside, from a polar cut or from charge that passes between its sides, and it wasn't relaxed. Another termination of this face needn't have one. Such a field tilts a slab's levels, and makes its energy depend on its thickness. So its figures are unreliable, and none is given as a value.", "The remaining notes are on the crystal's structure and ground state.", "Without spin–orbit coupling, a wide gap in r²SCAN of an oxide of Bi is typically within about 10% of the measured edge of absorption."], "on_the_method": {"known_error": "None applies, since it gives no value."}}, "run_times": {"this_property": ["The learned potential PET-OMat, first guess at the structure, which DFT may not use (9 atoms): 8 s on 4 vCPUs (Intel Xeon).", "The learned potential PET-OMat, screening and relaxations of candidate slabs, 4 runs (at most 128 atoms): from 83 s (1 face) to 6.5 min (12 faces) on 16 vCPUs, summing to 11 min.", "r²SCAN single point, 14 runs: from 17 s (54 atoms, 6 k-points, cell with vacuum) to 9.4 min (108 atoms, 55 k-points, cell with vacuum) on 16 vCPUs (AMD EPYC), summing to 20 min.", "r²SCAN single point, 10 runs: from 8 s (9 atoms, 96 k-points) to 5.8 min (9 atoms, 1,760 k-points) on 4 vCPUs (AMD EPYC), summing to 8.8 min.", "r²SCAN relaxation in a fixed cell (27 atoms, 16 k-points, cell with vacuum, 6 steps): 30 s on 4 vCPUs (AMD EPYC 9R45).", "r²SCAN relaxation in a fixed cell, 7 runs (cell with vacuum): from 27 s (45 atoms, 16 k-points, 5 steps) to 53 s (72 atoms, 8 k-points, 5 steps) on 16 vCPUs, summing to 4.5 min.", "r²SCAN single point with band energies, 4 runs (cell with vacuum): from 44 s (45 atoms, 16 k-points, bands at 38 k-points) to 2.0 min (72 atoms, 12 k-points, bands at 22 k-points) on 16 vCPUs (AMD EPYC), summing to 5.1 min.", "r²SCAN single point with band energies, 2 runs (9 atoms, bands at 1 k-point): 9 s (4×4×4 k-mesh) and 10 s (96 k-points) on 4 vCPUs (AMD EPYC).", "HSE06 single point with band energies (9 atoms, 96 k-points, bands at 3 k-points): 19 s on 16 vCPUs (AMD EPYC).", "HSE06 single point, 4 runs (cell with vacuum): from 3.2 min (27 atoms, 9 k-points) to 13 min (54 atoms, 6 k-points) on 16 vCPUs (AMD EPYC), summing to 29 min.", "Together these used 19 vCPU-hours.", "These runs were for 6 cuts of its faces together."]}}